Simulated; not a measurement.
{"formula": "NiPtBi2", "space_group": "P-3m1", "property": "relaxed structure and formation energy", "method": {"name": "r²SCAN", "program": "dft", "known_error": "On compounds other than oxides and halides in our tests, it missed measured formation enthalpies by 0.06 eV per atom and volumes by 1.6% on average. Its competing phases and elements may have used any of our builds. Put on one zero, their energies agreed within 0.13 meV per atom in nine of ten, but about one magnetic run in fifty ended in another state."}, "notes": ["A learned potential took the relaxation's first steps, and DFT finished it. No distortion of lower symmetry was looked for, except any that an order of spins or orbitals brings, so the crystal may be unstable against one.", "The values with spin–orbit coupling rest on a further run, with no atom moved. All the others leave it out. In our tests on four compounds of Pb, formation energies lay 0.12 eV per atom below measured enthalpies on average without the coupling, and 0.03 below with it.", "The hull is built from a list of measured and predicted phases of these elements, in the same method. Most of those were relaxed by a learned potential and then loosely by DFT, which in a few left the potential's cell as it was.", "In our tests the cohesive energies of 22 transition metals missed by 0.4 eV per atom on average, and a compound carries its elements' errors in proportion.", "Without spin–orbit coupling, which lowers free atoms of Tl, Pb, Bi and Po, the cohesive energy is too high.", "The states at the Fermi level are averaged over about 0.1 eV.", "The formation energy is relative to ferromagnetic fcc Ni, fcc Pt and rhombohedral Bi.", "Our list of phases has no other structure of this formula, so none was compared."], "values": {"formation_energy_eV_per_atom": -0.133, "energy_above_hull_meV_per_atom": 75, "cohesive_energy_eV_per_atom": 3.86, "band_gap_eV": 0.0, "states_at_fermi_level_per_eV_per_atom": 0.53, "unenhanced_sommerfeld_coefficient_mJ_per_K2_per_mol_of_atoms": 1.25, "density_g_per_cm3": 13.19, "volume_Å3_per_atom": 21.15, "magnetic_order": "none", "formation_energy_with_spin_orbit_eV_per_atom": -0.043, "band_gap_with_spin_orbit_eV": 0.0, "states_at_fermi_level_with_spin_orbit_per_eV_per_atom": 0.54, "dimensions_of_bonding": 3, "is_polar": false, "nearest_neighbours_Å": {"Ni–Pt": 2.66, "Ni–Bi": 2.77}, "neighbours": {"Ni": "2 Pt at 2.66 Å and 6 Bi at 2.77 Å", "Pt": "2 Ni at 2.66 Å and 6 Bi at 2.84 Å", "Bi": "3 Ni at 2.77 Å and 3 Pt at 2.84 Å"}, "shortest_distances_of_other_pairs_Å": {"Bi–Bi": 3.53}, "lowest_mixture_of_other_formulas": [{"formula": "PtBi2", "space_group": "Pnnm", "share_of_atoms": 0.75, "formation_energy_eV_per_atom": -0.278, "structure_is_from": "Alexandria"}, {"formula": "Ni", "share_of_atoms": 0.25}], "energy_above_that_mixture_meV_per_atom": 75}, "structure": {"cell": {"a": 4.281, "c": 5.33}, "sites": [["Ni", "1a", 0, 0, 0], ["Pt", "1b", 0, 0, 0.5], ["Bi", "2d", "1/3", "2/3", 0.2364]], "relaxed_in": "r²SCAN", "before_relaxation": {"source": "a guess, made by putting other elements into another crystal's structure, and relaxing or resizing it with learned potentials", "space_group": "P-3m1", "cell": {"a": 4.292, "c": 5.294}, "sites": [["Ni", "1a", 0, 0, 0], ["Pt", "1b", 0, 0, 0.5], ["Bi", "2d", "1/3", "2/3", 0.2362]]}}, "notes_on_the_results": {"notes": ["The relaxed crystal is itself among the listed phases, one built by analogy with a form of PdPtBi₂.", "No lower state came from starting with parallel or opposed spins."]}, "run_times": {"relaxation_and_ground_state": ["The learned potential PET-OMat, first guess at the structure, which DFT may not use (4 atoms): 8 s on 4 vCPUs (Intel Xeon).", "r²SCAN single point, 8 runs: from 5 s (4 atoms, 448 k-points, light settings) to 11 s (8 atoms, 243 k-points, spin-polarised, light settings) on 4 vCPUs, summing to 60 s.", "r²SCAN single point, 2 runs (8 atoms, spin-polarised, light settings): 10 s (256 k-points) and 16 s (224 k-points) on 16 vCPUs (Intel Xeon).", "r²SCAN relaxation (4 atoms, 525 k-points, 5 steps): 11 s on 4 vCPUs (Intel Xeon).", "r²SCAN relaxation (4 atoms, 3,159 k-points, 5 steps): 13 s on 16 vCPUs (Intel Xeon).", "r²SCAN single point with band energies (4 atoms, 486 k-points, bands at 250 k-points): 13 s on 4 vCPUs (Intel Xeon).", "r²SCAN single point with density of states (4 atoms, 2,112 k-points): 23 s on 4 vCPUs (Intel Xeon).", "r²SCAN+SOC single point with density of states (4 atoms, 2,112 k-points): 22 s on 16 vCPUs (Intel Xeon).", "Together these used 24 vCPU-minutes."]}}